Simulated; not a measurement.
{"formula": "NaGd(SO4)2·H2O", "space_group": "P3_221", "property": "orbital make-up of the electronic states", "method": {"name": "r²SCAN, with Löwdin's projections of the states", "program": "our DFT code", "known_error": "In our tests on 61 crystals, our DFT code and VASP agreed within 0.05 eV on a centre and 1 point on a share nine times in ten, but another choice of orbitals often changes a share by 10 to 60% of itself, and typically moves a centre by 0.1 eV, or by 0.3 for an early metal's d and 0.7 for a metal's p."}, "notes": ["Our DFT code projects the states on free atoms' orbitals, made orthogonal by Löwdin's method, and our own script averages over energy, so counts and shares are approximate.", "A shell's centre is the mean energy of the middle 80% of its filled states, over all its element's atoms, and its marks are the means around their 10% and 90% points. Its count includes its share of the bonds, so a formally empty shell has one too.", "What a shell has below the lowest energy that is counted, as in the 2s bands of N, O and F, is left out, so its count can be short.", "r²SCAN puts Gd's filled 4f states about 3 eV too high, and its empty ones too low.", "Energies are from the valence-band top, and states are counted down to −12 eV. A shell may have gaps between its marks, so its centre is a mean and needn't be a level. Weight in a distant band can pull a mark far out, and the centre too.", "The shares of the highest filled and the lowest empty state are means over any states that are degenerate with them. Those within 0.3 eV can differ, since a flatter band nearby can outweigh that state.", "The rest of the states lies in shells that aren't named, such as most elements' outer s, or in no orbital, as between the atoms. Most metals' empty p shells aren't projected on, so their neighbours' counts and shares take in part of that weight.", "The d shell of Gd is wide enough to take in part of the neighbours' states, so its weight in the filled states can be too high.", "These states are calculated without spin–orbit coupling, which would split Gd 4f.", "The remaining notes are on the crystal's structure and ground state.", "The gap in r²SCAN is typically 20 to 30% too narrow, by our tests.", "r²SCAN can choose the wrong magnetic order, or give one to a crystal that really has none."], "caution": "The crystal's structure or ground state is in some doubt; see the notes after the results.", "structure": {"cell": {"a": 6.894, "c": 12.746}, "sites": [["Na", "3a", 0.4731, 0, "2/3"], ["Gd", "3b", 0.4364, 0, "1/6"], ["H", "6c", 0.0464, 0.9511, 0.459], ["S", "6c", 0.0135, 0.4563, 0.5915], ["O", "3b", 0.0852, 0, "1/6"], ["O", "6c", 0.1253, 0.6203, 0.1506], ["O", "6c", 0.1274, 0.3865, 0.0073], ["O", "6c", 0.1332, 0.6467, 0.6646], ["O", "6c", 0.1703, 0.4125, 0.5309]], "relaxed_in": "r²SCAN", "starting_structure": "a measured one from the Crystallography Open Database"}, "values": {"filled_shells": {"Gd 5d": {"electrons_per_atom": 1.1, "centre_eV": -3.79, "lower_mark_eV": -7.3, "upper_mark_eV": -0.7}, "Gd 4f": {"electrons_per_atom": 7.0, "centre_eV": -2.42, "lower_mark_eV": -2.8, "upper_mark_eV": -2.1}, "H 1s": {"electrons_per_atom": 0.3, "centre_eV": -6.58, "lower_mark_eV": -7.1, "upper_mark_eV": -4.0}, "S 3p": {"electrons_per_atom": 1.2, "centre_eV": -5.97, "lower_mark_eV": -6.4, "upper_mark_eV": -4.3}, "O 2p": {"electrons_per_atom": 4.9, "centre_eV": -2.74, "lower_mark_eV": -6.6, "upper_mark_eV": -0.3}}, "shares_within_0.3_eV_of_the_valence_band_top_percent": {"O 2p": 98, "Gd 4f": 1, "Gd 5d": 1, "the rest": 1}, "shares_within_0.3_eV_of_the_conduction_band_bottom_percent": {"Gd 4f": 98, "O 2p": 1, "the rest": 1}, "shares_of_the_highest_filled_state_percent": {"O 2p": 99, "Gd 4f": 1, "the rest": 1}, "shares_of_the_lowest_empty_state_percent": {"Gd 4f": 99, "the rest": 1}, "other_spins_edge_below_the_valence_band_top_eV": 0.02, "other_spins_edge_above_the_conduction_band_bottom_eV": 1.9, "top_and_bottom_have_opposite_spins": true}, "ground_state": {"method": "r²SCAN", "program": "our DFT code", "energy_above_hull_meV_per_atom": 0, "magnetic_order": "ferromagnetic", "kind_of_order_is_decided_in_this_method": false}, "notes_on_the_results": {"notes": ["The remaining notes are on the crystal's structure and ground state.", "The magnetic order is undecided, since the lowest states are too close to rank with confidence."]}, "run_times": {"this_property": ["Our DFT code, r²SCAN single point with density of states (45 atoms, 75 k-points, 500-point k-mesh for the density of states, spin-polarised): 4.9 min on 16 vCPUs (AMD EPYC)."]}}